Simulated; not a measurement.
{"formula": "SrPt2Bi2", "space_group": "P4/nmm", "property": "optical response and colour of a metal", "method": {"name": "r²SCAN+rVV10", "program": "dft", "known_error": "In our tests on 21 metals, its reflectance near 633 nm missed the measured one by 4 percentage points in the median, but by 19 to 28 in copper, TiN and AuAl₂, and in an earlier test by 38 in VN."}, "notes": ["The spectrum is that of independent particles, without local fields or spin–orbit coupling. The free electrons' damping isn't calculated, but taken as 0.1 eV. The transitions between bands are smeared by 0.1 eV, and their lifetimes, which would smooth peaks and dips, are left out.", "A reflectance is a flat surface's at normal incidence, and the colour is that of its mirror reflection in daylight. They and ε are means over polarisations. The film is free-standing and has that mean ε, and the sunlight is AM1.5G. The sphere is far smaller than the wavelength, and a value for a range is a mean over photon energy. The dip is the lowest clear local minimum from 390 to 750 nm, and its place is only rough.", "The lowest plasmon is taken as the first energy at which ε₁ rises through zero with an ε₂ under 2, or under 5 if that zero is sharp. The strongest peak of energy loss can lie far higher. Over 8 eV ε₁ often grazes zero, so the plasmon can be many eV wide, and another zero could have counted. Its energy hasn't been tested against measurement."], "caution": "The crystal's structure or ground state is in some doubt; see the notes after the results.", "structure": {"origin_choice": 2, "cell": {"a": 4.868, "c": 10.676}, "sites": [["Sr", "2c", 0.25, 0.25, 0.2339], ["Pt", "2a", 0.75, 0.25, 0], ["Pt", "2c", 0.25, 0.25, 0.6259], ["Bi", "2b", 0.75, 0.25, 0.5], ["Bi", "2c", 0.25, 0.25, 0.8772]], "relaxed_in": "r²SCAN+rVV10", "starting_structure": "a guess, made by putting other elements into another crystal's structure, and relaxing or resizing it with learned potentials"}, "values": {"unscreened_plasma_energy_of_free_electrons_eV": 3.95, "least_unscreened_plasma_energy_over_polarisations_eV": 2.3, "polarisation_of_plasmon_and_onset": "across c", "lowest_plasmon_eV": 11.86, "interband_onset_eV": null, "reflectance_percent": {"450 nm": 38, "550 nm": 55, "633 nm": 55, "650 nm": 54}, "permittivity_at_633_nm": {"ε1": -3.0, "ε2": 17}, "dip_in_reflectance": {"wavelength_nm": 470, "reflectance_percent": 37}, "interband_ε2": {"0.5 eV": 73, "0.75 eV": 37, "1 eV": 22, "1.25 eV": 21, "1.5 eV": 18, "2 eV": 17, "3 eV": 10, "5 eV": 8.3}, "plasmonic_quality_−ε1/ε2_at_633_nm": 0.18, "colour_CIELAB": {"L*": 78, "a*": -1, "b*": 15, "C*": 15}, "sunlight_absorbed_by_an_opaque_piece_percent": 43, "daylight_through_a_10_nm_film_percent": 35, "width_of_hyperbolic_range_eV": 0.0, "absorption_of_a_small_sphere_in_water_um2_per_um3": {"400 to 700 nm": 21, "700 to 1350 nm": 7.0}, "mean_interband_ε2_from_800_to_2500_nm": 30}, "ground_state": {"method": "r²SCAN+rVV10", "program": "dft", "energy_above_hull_meV_per_atom": 50, "magnetic_order": "none"}, "notes_on_the_results": {"notes": ["The free electrons' plasma energy is 3.95 eV (4.6 across c and 2.3 along c). The plasmon is given for light polarised across c, where the crystal conducts best. That polarisation's ε₁ first rises through zero at 2.55 eV, but with an ε₂ of 8.7 that is too damped to count as a plasmon. The lowest zero that is sharp, or has little loss, is the plasmon at 11.86 eV.", "Up to 8 eV, the mean ε₂ of the transitions between bands has local peaks of 11 at 2.9 eV and 9.4 at 4.4 eV. For light polarised across c, the ε₂ of the transitions between bands is already over 1 at 0.3 eV, the lowest energy that is looked at, so no onset is given. A clear window, in which it stays under 1 just above the plasmon, is looked for only where the plasmon lies under 5 eV.", "At 633 nm, depending on the polarisation, it reflects 57% across c and 51% along c, a contrast of 6 points.", "Between 0.5 and 5 eV, a small sphere of it in water absorbs with its most prominent peak at 2.47 eV, where its cross-section for each volume is 30 μm² per μm³ and ε is −1.6 + 7.5i for the polarisation that absorbs most. By 5 eV that cross-section has risen further, to 56. The sphere's plasmon needs ε₁ near −3.5 and a small ε₂.", "From 6.21 eV to 6.97 eV, ε₁ is negative for one polarisation and positive for another, and that is the widest of several such stretches. But to count as hyperbolic it has to be larger in size than ε₂ in both, and no such range is 0.05 eV wide. Within that stretch it comes nearest at 6.52 eV, where ε is −1.1 + 6.2i across c and 0.90 + 5.8i along c.", "The remaining notes are on the crystal's structure and ground state.", "Another structure of this formula, one built by analogy with a form of SrPd₂Bi₂, in space group P2_1/m, lies 25 meV per atom below the crystal."]}, "run_times": {"this_property": ["r²SCAN+rVV10 single point with independent-particle optics (10 atoms, 256 k-points, 128-point k-mesh for the optics, 179 bands, k·p interpolation between the k-points): 3.3 min on 4 vCPUs (Intel Xeon)."]}}